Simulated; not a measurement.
{"material": "amorphous SiO₂/largely crystalline HfO₂ with an oxide layer of 75% Rb and 25% Ta", "family": "dipole layers between amorphous silica and largely crystalline hafnia", "design": {"dopant": "Ta", "codopant": "Rb", "share": 75}, "added_cations_1e14_per_cm2": {"Rb": 5.44, "Ta": 1.81}, "method": "Learned potentials made this structure. NEP89 quenched the two films, and PET-MAD relaxed them, and then, with every mass set to 25 u, melted the middle of the stack at 5000 K, held it at 3200 K for 4.5 ps, cooled it to 1400 K in 9 ps and then to 100 K, and relaxed it. r²SCAN at 500 eV (PAW, Γ point, dipole correction) then relaxed it for up to 12 steps, towards 0.12 eV/Å. Atoms tagged 0 stayed where the potentials put them, and those tagged 2 moved as one body. The undoped stacks' and crystalline oxides' values were calculated beforehand in the DFT code, with the same PAW files. A threshold shift is the vacuum step of a blank, which is the same stack with a layer of HfO₂, less this stack's.", "check_against_measurements": "This method missed its check: for six elements, differences between mean shifts were 0.32 V off, where 0.25 was allowed and predicting no change gives 0.44. That supports a large change's direction, and not its size. The other quantities are unchecked. No measured shift was compared for Rb.", "limits": "There is no silicon channel, gate metal or fixed charge, and the layer was put at the interface by hand. The potentials have no explicit long-range electrostatics. PET-MAD's energies favour large dipoles more than r²SCAN's do, so it probably exaggerates differences between layers. The slab's free faces can set its gap. The melt's height is fixed by an assumed volume for each oxide, which the added thickness mostly repeats.", "note": "This is one small glass. Its step scatters from glass to glass by 0.6 to 1.2 V, depending on the layer, so only the mean of many is a prediction. A state's shares are as the DFT code divides it among the atoms, and another division would give other shares.", "zero_of_the_shifts": "The blank only adds HfO₂ to HfO₂, which should shift nothing, yet its vacuum step lies 0.26 ± 0.05 V from that of the stack with no layer, for an unknown cause. So the zero of these shifts is unsure by about that much, and those from the blank were mostly more negative than the measured ones.", "threshold_shift_of_all_cells_V": {"mean": -1.514, "standard_error": 0.102, "cells": 122, "mean_from_the_stack_with_no_layer": -1.242}, "r2SCAN": {"vacuum_step_hafnia_less_silica_eV": -0.922, "slab_gap_eV": 3.571, "highest_filled_state_shares": {"Si": 0.01, "O": 0.92, "Hf": 0.05, "Rb": 0.01, "Ta": 0.01}, "lowest_empty_state_shares": {"Si": 0.0, "O": 0.45, "Hf": 0.54, "Rb": 0.0, "Ta": 0.0}, "threshold_shift_V": -0.586, "largest_force_left_eV_per_angstrom": 0.111, "dopants": {"Rb": {"effective_coordination_number": 4.93, "oxygen_bond_angstrom": 2.879, "share_of_its_oxygens_on_Si": 0.52, "share_of_its_oxygens_on_Hf": 0.48}, "Ta": {"effective_coordination_number": 4.88, "oxygen_bond_angstrom": 1.94, "share_of_its_oxygens_on_Si": 0.17, "share_of_its_oxygens_on_Hf": 0.75}}, "Si_O_Si_bridges": 46, "oxygens_on_one_Si": 5, "O_O_bonds": 0}, "structure_from_the_learned_potentials": {"cell_angstrom": [10.5, 10.5, 30.0], "elements": "Si O O O O O O Si O Si O O Si O Si Si O O O O O O O Si O Si Si Si O Si O O Si O Si O O O Si Si O O O O O O Si Si O O O O O O Si Si O O O O O Si Si O O O O Si O Si O Si O Hf Hf O Hf Hf Hf O O Hf Hf O O Hf Hf O Hf O O O O O O O Hf O Hf Hf O O O Hf O O O O O O Hf O O Hf O O O Hf O O O Hf O O O Hf O Hf O O O O O O O Hf Hf O Hf Hf O O O O Rb O O Rb Ta Rb Rb O O O Rb O Rb O Ta O", "tags": "0001010101010001011001101010100111000001011010011110001100101100101111101222212122212212112121222111122122112211111112222221122111212121122121111111111111111111", "positions_angstrom": [[4.192, 7.309, 6.488], [10.113, 2.678, 7.164], [5.676, 0.878, 5.366], [3.667, 4.786, 12.329], [7.445, 2.252, 6.871], [4.154, 7.736, 12.438], [2.158, 2.069, 6.642], [4.446, 9.13, 11.619], [2.629, 6.923, 6.26], [3.122, 3.191, 15.474], [1.363, 6.406, 8.588], [2.515, 6.597, 11.016], [7.486, 5.762, 8.822], [6.693, 7.176, 8.709], [5.198, 10.013, 6.185], [8.168, 0.321, 10.019], [8.448, 8.192, 6.621], [7.503, 5.052, 10.287], [9.613, 8.197, 12.898], [10.499, 6.681, 6.22], [5.989, 3.708, 5.498], [2.581, 2.733, 11.242], [1.198, 8.717, 9.993], [3.377, 1.341, 7.438], [0.874, 9.896, 12.41], [1.363, 6.176, 6.96], [1.543, 9.995, 10.934], [5.959, 2.256, 6.248], [5.334, 10.162, 12.5], [1.162, 3.162, 7.324], [6.44, 9.789, 7.206], [7.8, 7.436, 11.167], [1.319, 7.069, 10.078], [1.846, 2.275, 15.934], [8.837, 1.728, 7.468], [5.156, 6.067, 6.128], [8.263, 9.516, 9.024], [6.666, 4.734, 7.868], [5.213, 7.354, 9.326], [9.248, 7.053, 11.841], [4.788, 8.552, 5.582], [5.01, 2.335, 11.976], [4.769, 6.063, 10.145], [4.737, 2.256, 7.348], [6.771, 0.833, 10.666], [1.644, 3.34, 8.879], [6.424, 5.077, 6.274], [6.077, 1.1, 12.143], [9.393, 3.146, 14.211], [8.585, 5.717, 12.593], [3.025, 4.757, 15.837], [8.926, 6.031, 8.139], [8.643, 1.626, 9.076], [3.774, 10.405, 6.854], [3.68, 3.178, 12.376], [7.211, 5.941, 11.64], [4.245, 7.67, 8.085], [7.83, 5.786, 5.773], [5.195, 8.679, 10.261], [1.404, 4.589, 6.637], [4.437, 2.638, 16.266], [9.767, 9.824, 12.67], [8.938, 6.659, 6.628], [8.978, 0.225, 6.856], [3.24, 2.817, 13.881], [2.813, 1.052, 8.935], [10.419, 6.614, 10.836], [2.023, 2.083, 9.891], [0.949, 0.95, 10.405], [4.086, 6.205, 11.652], [5.818, 5.898, 12.353], [8.029, 9.513, 7.414], [4.134, 8.891, 21.129], [9.516, 1.531, 24.208], [4.268, 9.364, 23.107], [0.769, 7.925, 24.631], [6.017, 1.529, 24.208], [0.806, 4.686, 19.04], [9.516, 6.78, 24.207], [4.8, 6.648, 20.254], [2.518, 8.248, 22.814], [7.766, 9.367, 23.11], [2.518, 6.777, 24.204], [9.762, 1.182, 16.433], [0.764, 5.485, 24.573], [0.767, 4.114, 23.105], [9.297, 7.181, 20.57], [7.762, 5.487, 24.58], [1.583, 1.369, 20.936], [3.709, 7.563, 16.43], [7.768, 2.679, 24.634], [10.059, 3.187, 18.169], [6.017, 3.0, 22.818], [0.499, 0.915, 19.281], [7.768, 7.929, 24.634], [4.266, 7.926, 24.633], [7.766, 4.117, 23.108], [9.758, 8.3, 18.978], [0.968, 9.237, 19.082], [3.724, 3.348, 19.304], [7.695, 1.576, 20.16], [2.517, 2.997, 22.813], [4.265, 2.676, 24.632], [6.016, 8.274, 20.566], [7.762, 0.238, 24.582], [9.505, 0.278, 22.623], [1.114, 5.877, 17.497], [6.579, 4.686, 15.869], [0.77, 2.676, 24.632], [2.513, 0.273, 22.622], [2.822, 7.151, 20.747], [7.88, 8.823, 21.102], [9.539, 5.291, 19.74], [3.119, 6.069, 17.389], [1.462, 10.285, 17.354], [2.556, 8.014, 18.971], [7.295, 3.994, 18.54], [0.768, 9.364, 23.106], [9.516, 8.252, 22.819], [6.012, 0.277, 22.622], [0.764, 0.235, 24.575], [4.267, 4.115, 23.105], [2.514, 5.523, 22.621], [7.583, 4.198, 21.064], [4.833, 4.753, 18.197], [6.017, 6.777, 24.207], [6.011, 5.526, 22.621], [5.814, 1.148, 20.41], [0.704, 3.258, 20.873], [5.345, 2.199, 18.78], [4.268, 0.234, 24.578], [0.801, 7.071, 20.817], [6.018, 8.25, 22.819], [3.45, 1.532, 20.357], [9.505, 5.527, 22.622], [6.145, 5.126, 19.979], [8.733, 3.236, 19.732], [9.517, 3.002, 22.819], [2.517, 1.528, 24.205], [8.489, 1.663, 14.786], [4.267, 5.484, 24.577], [2.008, 3.017, 18.393], [4.64, 3.985, 20.95], [1.059, 9.783, 21.007], [8.098, 10.176, 17.938], [5.879, 9.954, 19.47], [7.16, 1.948, 16.367], [9.401, 5.233, 15.79], [6.125, 3.381, 16.978], [5.774, 7.058, 14.799], [9.714, 3.304, 11.558], [3.121, 9.988, 11.252], [2.676, 5.292, 19.601], [7.282, 6.782, 19.799], [4.248, 10.313, 17.167], [7.116, 1.463, 13.28], [1.716, 8.764, 14.907], [9.382, 10.481, 14.039], [0.757, 1.622, 17.375], [9.071, 10.405, 11.317]]}, "structure_after_r2SCAN": {"cell_angstrom": [10.5, 10.5, 30.0], "elements": "Si O O O O O O Si O Si O O Si O Si Si O O O O O O O Si O Si Si Si O Si O O Si O Si O O O Si Si O O O O O O Si Si O O O O O O Si Si O O O O O Si Si O O O O Si O Si O Si O Hf Hf O Hf Hf Hf O O Hf Hf O O Hf Hf O Hf O O O O O O O Hf O Hf Hf O O O Hf O O O O O O Hf O O Hf O O O Hf O O O Hf O O O Hf O Hf O O O O O O O Hf Hf O Hf Hf O O O O Rb O O Rb Ta Rb Rb O O O Rb O Rb O Ta O", "tags": "0001010101010001011001101010100111000001011010011110001100101100101111101222212122212212112121222111122122112211111112222221122111212121122121111111111111111111", "positions_angstrom": [[4.192, 7.309, 6.488], [10.113, 2.678, 7.164], [5.676, 0.878, 5.366], [3.67, 4.778, 12.318], [7.445, 2.252, 6.871], [4.145, 7.722, 12.429], [2.158, 2.069, 6.642], [4.428, 9.119, 11.617], [2.629, 6.923, 6.26], [3.042, 3.135, 15.434], [1.363, 6.406, 8.588], [2.512, 6.588, 11.005], [7.486, 5.762, 8.822], [6.693, 7.176, 8.709], [5.198, 10.013, 6.185], [8.162, 0.321, 10.016], [8.448, 8.192, 6.621], [7.502, 5.057, 10.286], [9.651, 8.188, 12.871], [10.499, 6.681, 6.22], [5.989, 3.708, 5.498], [2.557, 2.733, 11.234], [1.146, 8.707, 10.028], [3.377, 1.341, 7.438], [0.861, 9.949, 12.434], [1.363, 6.176, 6.96], [1.519, 9.996, 10.95], [5.959, 2.256, 6.248], [5.308, 10.163, 12.489], [1.162, 3.162, 7.324], [6.44, 9.789, 7.206], [7.808, 7.437, 11.168], [1.308, 7.06, 10.083], [1.752, 2.228, 15.874], [8.837, 1.728, 7.468], [5.156, 6.067, 6.128], [8.263, 9.516, 9.024], [6.666, 4.734, 7.868], [5.213, 7.354, 9.326], [9.254, 7.041, 11.835], [4.788, 8.552, 5.582], [4.988, 2.328, 11.935], [4.765, 6.059, 10.135], [4.737, 2.256, 7.348], [6.756, 0.818, 10.649], [1.644, 3.34, 8.879], [6.424, 5.077, 6.274], [6.051, 1.095, 12.118], [9.347, 3.12, 14.245], [8.584, 5.717, 12.6], [2.94, 4.702, 15.781], [8.926, 6.031, 8.139], [8.643, 1.626, 9.076], [3.774, 10.405, 6.854], [3.667, 3.169, 12.358], [7.219, 5.942, 11.643], [4.245, 7.67, 8.085], [7.83, 5.786, 5.773], [5.186, 8.677, 10.261], [1.404, 4.589, 6.637], [4.345, 2.578, 16.24], [9.751, 9.825, 12.669], [8.938, 6.659, 6.628], [8.978, 0.225, 6.856], [3.2, 2.78, 13.844], [2.813, 1.052, 8.935], [10.418, 6.568, 10.834], [2.016, 2.078, 9.885], [0.94, 0.942, 10.383], [4.085, 6.197, 11.642], [5.818, 5.902, 12.34], [8.029, 9.513, 7.414], [4.041, 8.853, 21.102], [9.422, 1.461, 24.181], [4.175, 9.294, 23.08], [0.676, 7.855, 24.605], [5.924, 1.459, 24.182], [0.71, 4.679, 19.026], [9.422, 6.71, 24.18], [4.699, 6.585, 20.271], [2.424, 8.178, 22.788], [7.672, 9.297, 23.084], [2.424, 6.707, 24.177], [9.673, 1.14, 16.431], [0.67, 5.415, 24.547], [0.674, 4.044, 23.079], [9.201, 7.123, 20.533], [7.668, 5.417, 24.554], [1.479, 1.306, 20.936], [3.647, 7.489, 16.429], [7.675, 2.609, 24.607], [9.975, 3.152, 18.147], [5.924, 2.93, 22.792], [0.44, 0.88, 19.258], [7.675, 7.858, 24.608], [4.173, 7.856, 24.606], [7.672, 4.047, 23.082], [9.687, 8.246, 18.947], [0.882, 9.213, 19.039], [3.615, 3.302, 19.285], [7.585, 1.542, 20.138], [2.424, 2.927, 22.787], [4.172, 2.606, 24.606], [5.92, 8.222, 20.54], [7.669, 0.168, 24.556], [9.412, 0.208, 22.596], [1.03, 5.844, 17.472], [6.487, 4.633, 15.849], [0.676, 2.606, 24.605], [2.419, 0.203, 22.595], [2.73, 7.114, 20.719], [7.786, 8.761, 21.072], [9.412, 5.247, 19.679], [3.044, 5.982, 17.353], [1.391, 10.266, 17.324], [2.452, 7.987, 18.959], [7.191, 3.929, 18.518], [0.674, 9.294, 23.079], [9.422, 8.182, 22.792], [5.919, 0.207, 22.596], [0.67, 0.165, 24.549], [4.174, 4.045, 23.079], [2.42, 5.453, 22.594], [7.492, 4.146, 21.04], [4.735, 4.696, 18.167], [5.924, 6.707, 24.181], [5.918, 5.456, 22.594], [5.707, 1.114, 20.388], [0.618, 3.205, 20.85], [5.238, 2.151, 18.751], [4.174, 0.164, 24.552], [0.702, 6.92, 20.77], [5.925, 8.18, 22.792], [3.329, 1.485, 20.329], [9.411, 5.457, 22.595], [6.049, 5.072, 19.964], [8.64, 3.198, 19.708], [9.423, 2.931, 22.792], [2.424, 1.458, 24.179], [8.431, 1.636, 14.788], [4.173, 5.414, 24.55], [1.918, 3.006, 18.331], [4.554, 3.899, 20.933], [0.954, 9.703, 20.976], [8.019, 10.161, 17.993], [5.787, 9.917, 19.46], [7.069, 1.889, 16.344], [9.284, 5.202, 15.844], [6.032, 3.321, 16.954], [5.732, 7.011, 14.82], [9.788, 3.315, 11.639], [3.099, 9.965, 11.239], [2.6, 5.25, 19.56], [7.18, 6.725, 19.77], [4.172, 10.234, 17.149], [7.08, 1.461, 13.258], [1.56, 8.666, 14.953], [9.303, 10.441, 14.038], [0.681, 1.604, 17.345], [9.068, 10.408, 11.311]]}, "run_times": ["melt and quench of 2 cells with the learned potential PET-MAD, 64 runs (160 atoms): 2,483 to 6,581 s each on 4 vCPUs (AMD EPYC, Intel Xeon).", "r²SCAN relaxation, 122 runs (160 atoms): 119 to 1,539 s each on 16 vCPUs (AMD EPYC, Intel Xeon).", "HSE06 single point, 3 runs (160 atoms): 380 to 467 s each on 16 vCPUs (AMD EPYC)."]}